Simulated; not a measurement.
{"reaction": "Lu(NMe2)3 → LuH(NMe2)2 + MeN=CH2", "what": "β-Hydride elimination from NMe2 in tris(dimethylamido)lutetium, in the gas", "ligands": {"NMe2": "dimethylamido"}, "about": "Each species is calculated as one uncharged molecule in vacuum, in its lowest form found, whatever its form in a real solid, liquid or vapour. Molecules are chosen to fill series, and some have never been made.", "series": ["β-Hydride elimination from NMe2 in M(NMe2)3, in the gas", "β-Hydride elimination from X in LuX3, in the gas"], "method": {"program": "The DFT code, in Gaussian basis sets, with all electrons and scalar relativity (X2C).", "structures": "Shapes, conformers and spins were searched with the learned potential OrbMol-v2. The lowest few of each spin were then relaxed in PBE0-D3(BJ), which also gave the harmonic vibrations. That used x2c-TZVPPall on C and H, and the energies' basis on other atoms.", "energies": "Single points on those structures, each with a search for lower electronic states, in x2c-TZVPPall (quadruple zeta from K on) with added diffuse functions, and with no counterpoise correction. Open shells are unrestricted, and so is a singlet where that lowers it. Each species has the spin that is lowest in ωB97M-V, which is the main method. ωB97M(2) is a double hybrid.", "CCSD(T)": "On restricted Hartree–Fock orbitals, in x2c-TZVPPall, plus MP2's change on going to x2c-QZVPPall with added diffuse functions. Hf to Hg instead have cc-pwCVTZ-PP and cc-pwCVQZ-PP, with core potentials. The valence is correlated, with any shells just under it, and the rest is frozen. It isn't extrapolated to a complete basis.", "thermal_terms": "An ideal gas at 1 bar, of rigid rotors with PBE0-D3(BJ)'s unscaled harmonic vibrations. The entropy of modes under about 100 cm⁻¹ is damped by Grimme's formula. Only one conformer counts, so entropies and free energies of floppy molecules are rough. All the methods share these terms, and the spin–orbit shift.", "charges_and_bond_orders": "Intrinsic charges and spin populations come from the DFT code's own form of intrinsic atomic orbitals, and bond orders are Wiberg–Mayer indices in similar orbitals.", "spin_orbit_coupling": "Its shift is that of self-consistent two-component PBE0, in a triple-zeta basis with spin–orbit core potentials on heavy atoms. A light degenerate radical has its first-order lowering instead, and a free F, Cl or Br atom has its hydride's shift plus that lowering (an atom's from the DFT code's built-in PBE atom)."}, "check_against_measurements": "This kind of step is unchecked, as the check had no such case. On 16 measured enthalpies of reductive elimination (of H2, CH4, SiH4 or a halogen, mostly from groups 13 and 14), ωB97M-V is off by a mean of 11 kJ/mol (3.7%), and passes the marks that were set beforehand.", "check_of_the_search": "Of 139 random reactions that were searched again, with 2.5 times the effort and other random starts, 0 of 263 species and 2 of 32 saddles came out over 4 kJ/mol lower. The largest fall in a barrier was 41 kJ/mol (13%). The reaction enthalpies moved by a mean of 0.1 kJ/mol (0.04%). That leaves out 1 whose repeat hadn't ended.", "products_less_reactants": {"enthalpy_at_298_K_kJ_per_mol": {"ωB97M-V": 178.3, "PBE0-D3(BJ)": 191.6, "r²SCAN-D4": 188.1, "ωB97M(2)": 183.6, "CCSD(T)": 182.8}, "agreement": "The 5 values agree on its sign. They span 13 kJ/mol, or 7% of ωB97M-V's.", "its_parts_kJ_per_mol": {"ωB97M-V electronic energy": 198.2, "spin–orbit shift": -0.2, "PBE0-D3(BJ) zero-point energy": -20.4, "heating to 298 K": 0.6}, "PBE0-D3(BJ)_entropy_at_298_K_J_per_mol_K": 171, "ωB97M-V_Gibbs_energy_at_1_bar_kJ_per_mol": {"298 K": 127, "500 K": 90, "700 K": 54}, "D3(BJ)_dispersion's_part_of_PBE0's_value_kJ_per_mol": 13.3}, "barrier": {"path": "One step, in the reactant's spin, in which a hydrogen moves from the ligand's β carbon to the centre, through a four-membered ring. No other mechanism was searched, and one may be faster.", "search": "It's the lowest found in 32 tries with the learned potential OrbMol-v2, refined in PBE0-D3(BJ). Only the potential's own saddle, which lies close by, was followed downhill to both sides.", "check_against_measurements": "This reaction counts as unchecked, as the check had too few cases like it. A check on 9 measured activation energies (of β-hydride elimination from alkyls of B, Al and Ga, and of the decay of SiH4, Si2H6 and GeH4) missed its marks, as only 5 gave a saddle in PBE0. With ωB97M-V added for such saddles, 9 of the same cases give one, and ωB97M-V is off by a mean of 10 kJ/mol (6.3%), and most on Si2H6, whose saddle lies under its products. Its changes between like molecules are 83% off, and too few are clear for a verdict.", "notes": ["In enthalpy the saddle lies below the separate products, so parting those takes more than this barrier."], "from_the_separate_reactants_to_the_saddle_without_tunnelling": {"enthalpy_at_298_K_kJ_per_mol": {"ωB97M-V": 96.6, "PBE0-D3(BJ)": 100.2, "r²SCAN-D4": 86.2, "ωB97M(2)": 97.8, "CCSD(T)": 98.0}, "agreement": "The 5 values agree on its sign. They span 14 kJ/mol, or 14% of ωB97M-V's.", "its_parts_kJ_per_mol": {"ωB97M-V electronic energy": 113.3, "spin–orbit shift": 0.3, "PBE0-D3(BJ) zero-point energy": -16.0, "heating to 298 K": -1.0}, "PBE0-D3(BJ)_entropy_at_298_K_J_per_mol_K": 0, "ωB97M-V_Gibbs_energy_at_1_bar_kJ_per_mol": {"298 K": 96, "500 K": 97, "700 K": 97}, "D3(BJ)_dispersion's_part_of_PBE0's_value_kJ_per_mol": -1.6}, "saddle_in_PBE0-D3(BJ)": {"imaginary_wavenumber_cm⁻¹": 281, "breaking": [{"bond": "C–H", "length_Å": 2.058, "order": 0.2}, {"bond": "Lu–N", "length_Å": 2.323, "order": 0.44}], "forming": [{"bond": "Lu–H", "length_Å": 2.036, "order": 0.56}], "moving_hydrogen's_intrinsic_charge_e": -0.34, "centre's_intrinsic_charge_e": 1.08, "atoms_Å": "Lu 0.000 0.000 0.000; C 1.889 -2.623 0.174; N 1.696 -1.236 -0.145; C 2.903 -0.640 -0.656; H 2.191 -3.216 -0.703; H 0.967 -3.067 0.564; H 2.667 -2.772 0.940; H 2.755 0.427 -0.877; H 3.737 -0.691 0.062; H 3.251 -1.119 -1.586; C -0.164 1.714 -2.035; N -0.944 0.686 -2.009; C -2.373 0.917 -2.046; H 0.383 1.998 -0.071; H -0.530 2.733 -2.170; H 0.906 1.570 -2.145; H -2.802 0.349 -2.874; H -2.621 1.975 -2.176; H -2.845 0.551 -1.129; C -2.470 0.435 1.676; N -1.592 -0.614 1.233; C -1.991 -1.894 1.747; H -3.511 0.294 1.336; H -2.505 0.525 2.774; H -2.142 1.414 1.296; H -1.314 -2.682 1.403; H -1.989 -1.923 2.848; H -3.007 -2.176 1.427"}}, "rates": {"method": "Transition-state theory for this one path, with no tunnelling or recrossing. It's capped where the step or its reverse would outrun the collisions of hard spheres 5 Å across. It's the forward rate alone, in the high-pressure limit, so a small molecule at a reactor's pressure can be far slower, and a surface far faster. The rates aren't checked against measurements, and an error of 10 kJ/mol changes one 8-fold at 300 °C. The methods share their entropies, whose error can be tenfold too, and isn't in the spread.", "200 °C": {"log10_of_the_rate_per_s": {"ωB97M-V": -0.7, "PBE0-D3(BJ)": -2.2, "r²SCAN-D4": -1.8, "ωB97M(2)": -1.3, "CCSD(T)": -1.2}, "spread_across_methods_in_powers_of_ten": 1.5, "in_ωB97M-V": {"set_by": "the products' parting", "ΔH_kJ_per_mol": 177, "log10_of_the_prefactor_of_exp(−ΔH/RT)_per_s": 18.8}}, "300 °C": {"log10_of_the_rate_per_s": {"ωB97M-V": 2.7, "PBE0-D3(BJ)": 1.5, "r²SCAN-D4": 1.8, "ωB97M(2)": 2.3, "CCSD(T)": 2.3}, "spread_across_methods_in_powers_of_ten": 1.2, "in_ωB97M-V": {"set_by": "the products' parting", "ΔH_kJ_per_mol": 177, "log10_of_the_prefactor_of_exp(−ΔH/RT)_per_s": 18.8}}, "400 °C": {"log10_of_the_rate_per_s": {"ωB97M-V": 5.2, "PBE0-D3(BJ)": 4.1, "r²SCAN-D4": 4.4, "ωB97M(2)": 4.8, "CCSD(T)": 4.8}, "spread_across_methods_in_powers_of_ten": 1.0, "in_ωB97M-V": {"set_by": "the products' parting", "ΔH_kJ_per_mol": 176, "log10_of_the_prefactor_of_exp(−ΔH/RT)_per_s": 18.8}}}, "species": [{"species": "Lu(NMe2)3", "name": "tris(dimethylamido)lutetium", "formula": "C6H18LuN3", "spin": "singlet", "starts_relaxed": {"by the learned potential": 36, "by DFT, until clearly higher": 1}, "in_PBE0-D3(BJ)": {"bonds_to_the_centre": [{"ligand": "NMe2", "count": 3, "distances_Å": {"Lu–N": 2.115}, "bond_order": 0.9, "relaxed_force_constant_N_per_m": 237, "ligand's_intrinsic_charge_e": -0.42}], "angles_degrees": {"N–Lu–N": [120]}, "centre's_charge_e": {"intrinsic": 1.25, "Bader": 2.07}, "dipole_moment_D": 0.2, "highest_filled_level_eV": -5.51, "orbital_gap_eV": 4.21, "zero_point_energy_kJ_per_mol": 635.5, "entropy_at_298_K_J_per_mol_K": 537, "strongest_harmonic_infrared_bands_[cm⁻¹,km/mol]": [[981, 375], [1274, 146], [2947, 880], [2972, 352], [3063, 213]], "atoms_Å": "Lu 0.000 0.000 0.000; C 2.386 -1.793 1.117; N 1.902 -0.921 0.078; C 2.909 -0.739 -0.938; H 2.638 -2.797 0.738; H 1.641 -1.922 1.908; H 3.297 -1.400 1.596; H 2.547 -0.095 -1.747; H 3.828 -0.279 -0.542; H 3.207 -1.693 -1.401; C 0.657 2.332 -2.071; N -0.345 1.605 -1.334; C -1.658 2.127 -1.622; H 1.662 1.962 -1.845; H 0.650 3.407 -1.829; H 0.516 2.253 -3.160; H -1.903 2.064 -2.694; H -1.761 3.186 -1.335; H -2.434 1.570 -1.086; C -2.737 0.109 1.623; N -1.521 -0.608 1.338; C -1.460 -1.826 2.107; H -3.637 -0.473 1.366; H -2.824 0.367 2.691; H -2.786 1.048 1.064; H -0.550 -2.392 1.885; H -1.469 -1.638 3.192; H -2.311 -2.493 1.895"}}, {"species": "LuH(NMe2)2", "name": "bis(dimethylamido)hydridolutetium", "formula": "C4H13LuN2", "spin": "singlet", "starts_relaxed": {"by the learned potential": 32, "by DFT, until clearly higher": 1}, "in_PBE0-D3(BJ)": {"bonds_to_the_centre": [{"ligand": "H", "count": 1, "distances_Å": {"Lu–H": 1.976}, "bond_order": 0.79, "relaxed_force_constant_N_per_m": 120, "ligand's_intrinsic_charge_e": -0.43}, {"ligand": "NMe2", "count": 2, "distances_Å": {"Lu–N": 2.09}, "bond_order": 0.95, "relaxed_force_constant_N_per_m": 258, "ligand's_intrinsic_charge_e": -0.39}], "angles_degrees": {"H–Lu–N": [119, 120], "N–Lu–N": [121]}, "centre's_charge_e": {"intrinsic": 1.2, "Bader": 2.02}, "dipole_moment_D": 1.67, "highest_filled_level_eV": -5.88, "orbital_gap_eV": 4.52, "zero_point_energy_kJ_per_mol": 436.0, "entropy_at_298_K_J_per_mol_K": 448, "strongest_harmonic_infrared_bands_[cm⁻¹,km/mol]": [[532, 196], [975, 226], [1439, 397], [2954, 384], [2987, 212]], "atoms_Å": "Lu 0.000 0.000 0.000; H -1.369 1.268 0.649; C 1.727 -0.552 -2.683; N 0.748 0.195 -1.942; C 0.197 1.279 -2.720; H 1.304 -1.001 -3.595; H 2.135 -1.368 -2.078; H 2.575 0.073 -3.001; H -0.548 1.841 -2.138; H -0.309 0.926 -3.631; H 0.966 2.001 -3.036; C 0.122 -1.520 2.598; N 0.707 -1.494 1.279; C 1.688 -2.530 1.108; H -0.624 -0.720 2.713; H 0.870 -1.375 3.392; H -0.394 -2.469 2.809; H 2.517 -2.441 1.826; H 2.123 -2.494 0.104; H 1.259 -3.535 1.242"}}, {"species": "MeN=CH2", "name": "N-methylmethanimine", "formula": "C2H5N", "smiles": "C=NC", "spin": "singlet"}], "run_times": ["search over shapes, conformers and spins, with the learned potential OrbMol-v2, 3 runs (8 to 28 atoms): 23 to 330 s each on 4 vCPUs (AMD EPYC).", "PBE0-D3(BJ) relaxations and vibrations, in the DFT code (28 atoms): 303 s on 16 vCPUs (AMD EPYC).", "single points in four functionals, with PBE0's charges and bond orders, in the DFT code, 2 runs (28 atoms): 162 to 217 s each on 16 vCPUs (AMD EPYC).", "PBE0-D3(BJ) relaxations and vibrations, in the DFT code (20 atoms): 262 s on 8 vCPUs (AMD EPYC).", "single points in four functionals, with PBE0's charges and bond orders, in the DFT code (20 atoms): 186 s on 8 vCPUs (AMD EPYC).", "PBE0-D3(BJ) relaxations and vibrations, in the DFT code (8 atoms): 34 s on 4 vCPUs (AMD EPYC).", "single points in four functionals, with PBE0's charges and bond orders, in the DFT code (8 atoms): 23 s on 4 vCPUs (AMD EPYC).", "PBE0 single points without and with spin–orbit coupling, in the DFT code, 3 runs (20 to 28 atoms): 18 to 44 s each on 8 vCPUs (AMD EPYC).", "CCSD(T) in a triple-zeta basis, and MP2 in a quadruple-zeta one, in the DFT code, 2 runs (28 atoms): 52 to 56 s each on one H200.", "CCSD(T) in a triple-zeta basis, and MP2 in a quadruple-zeta one, in the DFT code (20 atoms): 579 s on 32 vCPUs (Intel Xeon).", "PBE0 single points without and with spin–orbit coupling, in the DFT code (8 atoms): 4 s on 4 vCPUs (AMD EPYC).", "CCSD(T) in a triple-zeta basis, and MP2 in a quadruple-zeta one, in the DFT code (8 atoms): 6 s on 8 vCPUs (AMD EPYC).", "search for the saddle point, with the learned potential OrbMol-v2 (28 atoms): 615 s on 4 vCPUs (AMD EPYC).", "PBE0-D3(BJ) saddle search and vibrations, in the DFT code (28 atoms): 341 s on 16 vCPUs (AMD EPYC)."]}